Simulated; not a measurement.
{"formula": "KPu2F8", "space_group": "C2/m", "property": "magnetic ground state among collinear orders", "method": {"name": "r²SCAN", "program": "dft", "known_error": "On compounds of Ce, Yb and the actinides in our tests, it told rightly whether a magnet has a net moment or is an antiferromagnet in 29 of 41, and gave moments to 30 of 43 that have no magnetic order."}, "notes": ["The moments are spins alone, and a site's is that within a sphere whose radius is about 0.4 of its atom's shortest bond.", "The values with spin–orbit coupling rest on a further run, with no atom moved and the spins started along c. All the others leave it out. A small change in an actinide's spin doesn't show that the coupling matters little.", "The polarisation is averaged over about 0.1 eV.", "A partly filled 5f shell has several states in r²SCAN, and a calculation can end in one that is up to 0.1 eV per atom above the lowest, with another gap and another ranking of the magnetic orders.", "The moments on plutonium are the spins alone, without the orbital moment, which opposes the spin and is usually as large or larger. The real moments on plutonium, and their order, may be quite different, or they may vanish.", "r²SCAN can give a metal moments that are too large, or that the real one lacks, and can choose the wrong order."], "caution": "Some of these results are doubtful; see the notes after them.", "values": {"magnetic_order": "ferromagnetic", "kind_of_order_is_decided_in_this_method": false, "net_moment_μB_per_formula_unit": 9.0, "magnetisation_T": 0.63, "site_moments_μB": {"Pu": [4.04, 4.01]}, "spin_polarisation_at_fermi_level_percent": 100, "whole_band_gap_of_the_insulating_spin_eV": 5.72, "with_spin_orbit": {"sizes_of_spin_moments_μB": {"Pu": 3.86}, "net_spin_moment_μB_per_formula_unit": 8.67}, "without_it_on_the_same_k_points": {"sizes_of_spin_moments_μB": {"Pu": 4.03}, "net_spin_moment_μB_per_formula_unit": 9.0}, "list_of_orders": [{"order": "spins opposed in half of the Pu–Pu pairs at 3.83 Å, 1/4 at 3.89 Å and half at 4.38 Å", "energy_meV_per_magnetic_atom": -5.9}, {"order": "parallel spins", "energy_meV_per_magnetic_atom": 0}, {"order": "spins opposed in none of the Pu–Pu pairs at 3.83 Å, half at 3.89 Å and none at 4.38 Å", "energy_meV_per_magnetic_atom": 1.4}, {"order": "spins opposed in none of the Pu–Pu pairs at 3.83 Å, all at 3.89 Å and none at 4.38 Å", "energy_meV_per_magnetic_atom": 2.8}, {"order": "spins opposed in none of the Pu–Pu pairs at 3.83 Å, none at 3.89 Å and all at 4.38 Å", "energy_meV_per_magnetic_atom": 5.4}]}, "structure": {"cell": {"a": 7.101, "b": 10.843, "c": 4.378, "beta": 100.21}, "sites": [["K", "2a", 0, 0, 0], ["Pu", "4h", 0, 0.3231, 0.5], ["F", "4g", 0, 0.2564, 0], ["F", "4i", 0.388, 0, 0.231], ["F", "8j", 0.1921, 0.1454, 0.5792]], "relaxed_in": "r²SCAN", "starting_structure": "a calculated one from the Alexandria database"}, "ground_state": {"method": "r²SCAN", "program": "dft", "energy_above_hull_meV_per_atom": 0}, "notes_on_the_results": {"notes": ["By their coarse meshes of k-points, the list's energies can be several meV off.", "The magnetic order is undecided, since the lowest states are too close to rank with confidence. One of them has opposed spins and no net moment, and the values are for another. The pairs that F bridges at over 140° are Pu–F–Pu at 4.38 Å (143°).", "This is the lowest state found from 13 collinear starts. The list's distances and energies, per Pu, are from rougher runs with fewer k-points, on the structure to which parallel spins first relaxed. With the two compared states relaxed and with the full k-points, the best other state lies 2.0 meV per Pu higher. The list leaves out further states, from +6.6 up.", "Parallel spins gain 10.2 meV per Pu by a distortion that changes the crystal's symmetry, to which an opposed order led, and the comparison allows for that. Much of that gain may come from another filling of the f orbitals, and not from the atoms' moves.", "A distortion to a lower symmetry shifts atoms by up to 0.02 Å, which is averaged out in the structure that is given.", "The ground state's Fermi level lies about 0.2 eV above a gap of about 1.0 eV, with 1 electron between them for every 11 atoms. It is a half-metal, with its gap in the minority spin. r²SCAN puts the filled 5f levels of plutonium too high and the empty ones too low, which can close a gap, and then makes its magnetic order and spin polarisation unreliable. Such salts are usually insulators, so the real crystal may well have a gap."]}}